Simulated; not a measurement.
{"formula": "Y3Sc2S7", "space_group": "C2/m", "property": "optical response and colour of a metal", "method": {"name": "r²SCAN", "program": "dft", "known_error": "In our tests on 21 metals, its reflectance near 633 nm missed the measured one by 4 percentage points in the median, but by 19 to 28 in copper, TiN and AuAl₂, and in an earlier test by 38 in VN."}, "notes": ["The spectrum is that of independent particles, without local fields or spin–orbit coupling. The free electrons' damping isn't calculated, but taken as 0.1 eV. The transitions between bands are smeared by 0.1 eV, and their lifetimes, which would smooth peaks and dips, are left out.", "A reflectance is a flat surface's at normal incidence, and the colour is that of its mirror reflection in daylight. They and ε are means over polarisations. The film is free-standing and has that mean ε, and the sunlight is AM1.5G. The sphere is far smaller than the wavelength, and a value for a range is a mean over photon energy. The dip is the lowest clear local minimum from 390 to 750 nm, and its place is only rough.", "The lowest plasmon is taken as the first energy at which ε₁ rises through zero with an ε₂ under 2, or under 5 if that zero is sharp. The strongest peak of energy loss can lie far higher."], "caution": "The crystal's structure or ground state is in some doubt; see the notes after the results.", "values": {"unscreened_plasma_energy_of_free_electrons_eV": 2.02, "least_unscreened_plasma_energy_over_polarisations_eV": 0.72, "polarisation_of_plasmon_and_onset": "in the direction in which the crystal conducts best", "lowest_plasmon_eV": 1.15, "interband_onset_eV": 0.73, "width_of_clear_window_above_plasmon_eV": 0.0, "reflectance_percent": {"450 nm": 23, "550 nm": 19, "633 nm": 15, "650 nm": 14}, "permittivity_at_633_nm": {"ε1": 5.1, "ε2": 0.62}, "dip_in_reflectance": {"wavelength_nm": 690, "reflectance_percent": 14}, "interband_ε2": {"0.5 eV": 4.2, "0.75 eV": 3.8, "1 eV": 4.5, "1.25 eV": 4.0, "1.5 eV": 2.6, "2 eV": 0.5, "3 eV": 0.89, "5 eV": 8.2}, "colour_CIELAB": {"L*": 50, "a*": -2, "b*": -9, "C*": 9}, "sunlight_absorbed_by_an_opaque_piece_percent": 76, "daylight_through_a_10_nm_film_percent": 88, "width_of_hyperbolic_range_eV": 0.68, "absorption_of_a_small_sphere_in_water_um2_per_um3": {"400 to 700 nm": 1.6, "700 to 1350 nm": 8.5}, "mean_interband_ε2_from_800_to_2500_nm": 3.9}, "structure": {"cell": {"a": 12.417, "b": 3.74, "c": 11.381, "beta": 105.16}, "sites": [["Y", "2a", 0, 0, 0], ["Y", "4i", 0.3037, 0, 0.2013], ["Sc", "4i", 0.1109, 0, 0.4292], ["S", "2d", 0, 0.5, 0.5], ["S", "4i", 0.0328, 0, 0.7764], ["S", "4i", 0.2638, 0, 0.6375], ["S", "4i", 0.338, 0, 0.9459]], "relaxed_in": "r²SCAN", "starting_structure": "a calculated one from the Open Quantum Materials Database"}, "ground_state": {"method": "r²SCAN", "program": "dft", "energy_above_hull_meV_per_atom": 13, "magnetic_order": "none"}, "notes_on_the_results": {"notes": ["The free electrons' plasma energy is 2.02 eV (3.1 along b, 1.4 at 4° from a and 0.7 nearly perpendicular to the ab plane). The plasmon is given for light polarised in the direction in which the crystal conducts best. With the transitions between bands, the lowest plasmon lies at 1.15 eV, where that polarisation's ε₁ rises through zero and ε₂, with the free electrons' part, is 1.8.", "Up to 8 eV, the mean ε₂ of the transitions between bands has local peaks of 4.9 at 1.1 eV and 8.9 at 4.5 eV. For light polarised in the direction in which the crystal conducts best, the ε₂ of the transitions between bands first reaches 1 at 0.73 eV. It is over 1 at the plasmon, so no clear window, in which it would stay under 1, opens there.", "At 633 nm, depending on the polarisation, the reflectance runs from 11 to 19%, a contrast of 8 points.", "Between 0.5 and 5 eV, a small sphere of it in water absorbs with its most prominent peak at 0.94 eV, where its cross-section for each volume is 16 μm² per μm³ and ε is −3.2 + 2.5i for the polarisation that absorbs most. By 5 eV that cross-section has risen further, to 31. The sphere's plasmon needs ε₁ near −3.5 and a small ε₂.", "From 0.3 eV, the lowest energy that is looked at, to 0.98 eV the crystal is hyperbolic: ε₁ is negative for one polarisation and positive for another, and in both larger in size than ε₂. The loss matters least at 0.52 eV, where ε is −26 + 6.8i along b and 9.6 + 3.2i at 43° from c. Its upper end is set by the negative ε₁, and just beyond it ε is −2.3 + 2.3i along b.", "The remaining notes are on the crystal's structure and ground state.", "Another structure of this formula, one built by analogy with a form of Ho₃Sc₂S₇, in space group Cm, lies 7 meV per atom below the crystal."]}, "run_times": {"this_property": ["r²SCAN single point with independent-particle optics (12 atoms, 240 k-points, 148 bands, k·p interpolation between the k-points): 36 s on 16 vCPUs (Intel Xeon)."]}}